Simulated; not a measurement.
{"formula": "Ni2RhIr2", "space_group": "C2/m", "property": "magnetocrystalline anisotropy and orbital moments", "method": {"name": "r²SCAN with spin–orbit coupling, in the projected form, by second variation, summed by tetrahedra, without the spins' canting", "program": "dft", "known_error": "On 20 ferromagnetic metals in our tests, given their measured structures and orders, it had the measured easy direction for 16 and the anisotropy constant within a factor of two for 10, but another order can reverse its sign. r²SCAN has no unique form for spins that can tilt. On 60 random magnets with small cells, in the DFT code but with smearing, older PAW data and coarser k-meshes, the spin–orbit part in its multicollinear form, which we trust less, differed from the projected form's by a median of 21%, and had the other sign for 6."}, "notes": ["In the calculated order, spins are opposed in all of the Ni–Ni pairs at 2.61 Å and in none at 2.64 Å. The real crystal's pattern can be another.", "The anisotropy is for 0 K, and includes the dipolar energy. We haven't tested the orbital moments against measurements."], "caution": "Some of these results are doubtful; see the notes after them.", "values": {"anisotropy_constant_MJ_per_m3": 0.13, "anisotropy_energy_meV_per_magnetic_atom": 0.018, "easy_axis": "b", "hard_axis": "[0.48 0 1]", "direction_is_clear_of_the_k_point_error": true, "orbital_moments_μB": {"spins along b": {"Ni": 0.015, "Rh": 0.012}, "spins along [1 0 0.04]": {"Ni": 0.017, "Rh": 0.009}}}, "structure": {"cell": {"a": 8.212, "b": 3.696, "c": 5.824, "beta": 134.04}, "sites": [["Ni", "4i", 0.3996, 0, 0.2017], ["Rh", "2a", 0, 0, 0], ["Ir", "4i", 0.1968, 0, 0.6004]], "relaxed_in": "r²SCAN", "starting_structure": "a calculated one from the Alexandria database"}, "ground_state": {"method": "r²SCAN", "program": "dft", "energy_above_hull_meV_per_atom": 32, "magnetic_order": "antiferromagnetic", "kind_of_order_is_decided_in_this_method": false}, "notes_on_the_results": {"notes": ["Spin–orbit coupling is added to the collinear state by second variation. In r²SCAN the spin moments within atomic spheres are Ni ±0.31, Rh ±0.18, Ir ±0.04 μB. The magnetic atoms are taken to be those of Ni and Rh.", "The easiest direction is b. Spins along [1 0 0.04] cost 0.0176 meV per magnetic atom more, and along [0.48 0 1], the hardest, 0.1527. The barrier between the first two is K = 0.133 MJ/m³, to within about 0.052 from the k-points and how they are summed.", "In meV per magnetic atom, the energy along [1 0 0.04] less that along b is made of +0.0040 from spin–orbit coupling in second variation with smearing, +0.0137 from removing the smearing and +0.0000 from the dipolar fields between the atoms (without a sample's shape). Half the change in each element's spin–orbit energy is Ni +0.0278, Rh −0.0227, Ir −0.0271. That splits what two elements cause together equally between them, and would add up to the first part if second order were exact. Here the shares add up to −0.0221, which is far from it, so they are at best a rough guide to which element causes the anisotropy.", "Orbital moments are means over a site's atoms, projected on orthogonalised (Löwdin) atomic orbitals, in second variation, and positive where parallel to the atom's spin.", "The elements' parts add up to far more than the first part, as second order isn't enough, so second variation may be far off a self-consistent result.", "The dipolar part is summed over the spin density of the run without spin–orbit coupling. It leaves out each atom's field on itself, taking an atom to be all the points that lie nearest to it.", "In its projected form, r²SCAN sees the spin density only along the direction that is being tested, so a tilt of the spins away from that direction has no exchange field. Symmetry lets the spins cant when they lie along some of these directions. The projected form leaves out the energy of that canting, which can exceed the whole anisotropy, and reverse its sign.", "The finest k-mesh has 9,720 points. The directions' energies are summed on it by tetrahedra, which have no smearing but converge more slowly with the k-mesh. The density, the spin and orbital moments and the elements' shares have a Gaussian smearing of 0.1 eV. The PAW data and the cutoff, of 627 eV, are the defaults of the DFT code.", "The remaining notes are on the crystal's structure and ground state.", "The magnetic order is undecided, since the lowest states are too close to rank with confidence. DFT often gives a metal weak moments that the real one lacks, so this one's may not be real.", "The moments vanish in a run with spin–orbit coupling, so the magnetic order that is given may exist only without it."]}, "run_times": {"this_property": ["r²SCAN single point (10 atoms, 360 k-points, spin-polarised): 17 s on 8 vCPUs (Intel Xeon).", "NumPy and SciPy, dipolar sum over the spin density: 2 s on 8 vCPUs (Intel Xeon).", "r²SCAN single point with force-theorem magnetic anisotropy, continued from the converged state, 2 runs (10 atoms, 360 k-points, spin-polarised): 5.9 min (2,880-point k-mesh for the non-self-consistent bands) and 14 min (9,720-point k-mesh for the non-self-consistent bands) on 8 vCPUs (Intel Xeon).", "Together these used 2.7 vCPU-hours."]}}